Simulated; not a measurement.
{"formula": "Ca2CuF6", "space_group": "P4_2/mnm", "property": "magnetic ordering temperature, exchange couplings and magnons", "method": {"name": "r²SCAN+U (U = 3 eV on Cu) fit to collinear orders' energies, with a classical Monte Carlo", "program": "The DFT code and UppASD 6.0.2", "known_error": "Our tests had too few crystals with such spins to give its error."}, "notes": ["These values belong to the calculated collinear order, which may well not be the real one, and another order would have others.", "The couplings are from the energies of collinear orders, with the relaxed crystal held. 10 runs were made, in cells of up to 36 atoms. The k-meshes have 24 to 75 points.", "The Curie–Weiss temperature is much rougher than an ordering temperature, and can have the wrong sign where couplings compete.", "With the same couplings, quantum spins S would have mean-field and Curie–Weiss temperatures (S + 1)/S times as large as these classical ones.", "With a U the couplings and magnons may still be too strong. Classical spins order too low, which can hide that in the temperature.", "The remaining notes are on the crystal's structure and ground state.", "In our tests on five chlorides and bromides, the gap in r²SCAN with a U was up to 1.5 eV too narrow. We have tested no fluoride, whose gap may be several eV too narrow.", "r²SCAN+U can choose the wrong magnetic order, or give one to a crystal that really has none."], "caution": "Some of these results are doubtful; see the notes after them.", "values": {"curie_temperature_K": null}, "structure": {"cell": {"a": 4.96, "c": 10.343}, "sites": [["Ca", "4e", 0, 0, 0.334], ["Cu", "2a", 0, 0, 0], ["F", "4f", 0.2761, 0.2761, 0], ["F", "8j", 0.3128, 0.3128, 0.3424]], "relaxed_in": "r²SCAN+U (U = 3 eV on Cu)", "starting_structure": "a calculated one from the Alexandria database"}, "ground_state": {"method": "r²SCAN+U", "program": "dft", "energy_above_hull_meV_per_atom": 95, "magnetic_order": "ferromagnetic", "kind_of_order_is_decided_in_this_method": false}, "notes_on_the_results": {"notes": ["Without a U, this fit gave KCuF₃ five times its measured temperature, so with spins on Cu none of the figures below is given as a value.", "They are fitted to E = −Σ J e·e over pairs of unit vectors, so a positive J favours parallel spins. There are 3 couplings, out to 7.0 Å, which take in those of longer bonds. The fit has no separate term for one bond within that reach, at 7.01 Å, so its coupling is either missing or taken in by others. The fit misses the energies by 0.00 meV per spin, where those energies span 0.19 meV per spin. The spins are Cu 1.0 μB, by the orders' net moments. One of the orders lies 0.16 meV per spin below the calculated order.", "The chief couplings in meV, each with the first atom's number of such neighbours: Cu–Cu 0.00 (4 at 4.96 Å), 0.00 (8 at 6.25 Å), −0.09 (2 at 7.01 Å).", "All of one atom's couplings add up to: Cu −0.14 meV.", "Cooled in UppASD, the model ends in a spiral or canted state, 0.16 meV per spin below this order. In that state the Cu–Cu pairs at 6.25 Å that are parallel in this order have a mean cosine of +0.04, and the Cu–Cu pairs at 7.01 Å that are parallel in this order have a mean cosine of −1.00.", "In a classical Monte Carlo (UppASD) the cooled state orders at 0.05 K, against 0.68 K in mean field. That state isn't the collinear order that was calculated. In one direction its order has next to no stiffness, since its layers or chains are hardly coupled or since couplings cancel, and a lone layer or chain of such spins never quite orders. So the Monte Carlo's figure is only an estimate: the temperature at which the order spreads across the finite sample that was simulated, or across one of its layers. Whether and where the real crystal orders would depend on its anisotropy and on quantum fluctuations, which are left out. The Curie–Weiss temperature is −0.55 K for these classical spins.", "The remaining notes are on the crystal's structure and ground state.", "Another structure of this formula, one built by analogy with a form of Sr₂CuF₆, in space group Cmce, lies 91 meV per atom below the crystal.", "The magnetic order is undecided, since the lowest states are too close to rank with confidence.", "The gap depends on the order: in r²SCAN+U and on the same k-points, another state, with opposed spins and no net moment, has a gap that is 0.11 eV wider."]}, "run_times": {"this_property": ["r²SCAN+U single point, 2 runs (18 atoms, 75 k-points, spin-polarised): 15 to 21 s each on 4 vCPUs (AMD EPYC).", "r²SCAN+U single point, 8 runs (36 atoms, spin-polarised): from 8 s (32 k-points) to 21 s (24 k-points) on 16 vCPUs (AMD EPYC), summing to 1.8 min.", "UppASD, classical Heisenberg Monte Carlo temperature scan with the model's ground state (2 spins and 14 couplings per cell, supercells of some thousands of spins): 59 s on 16 vCPUs (AMD EPYC).", "Together these used 47 vCPU-minutes."]}}